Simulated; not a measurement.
{"formula": "C15H15BrN2O3", "space_group": "P-1", "property": "orbital make-up of the electronic states", "method": {"name": "r²SCAN+rVV10, with Löwdin's projections of the states", "program": "our DFT code", "known_error": "In our tests on 61 crystals, our DFT code and VASP agreed within 0.05 eV on a centre and 1 point on a share nine times in ten, but another choice of orbitals often changes a share by 10 to 60% of itself, and typically moves a centre by 0.1 eV, or by 0.3 for an early metal's d and 0.7 for a metal's p."}, "notes": ["Our DFT code projects the states on free atoms' orbitals, made orthogonal by Löwdin's method, and our own script averages over energy, so counts and shares are approximate.", "A shell's centre is the mean energy of the middle 80% of its filled states, over all its element's atoms, and its marks are the means around their 10% and 90% points. Its count includes its share of the bonds, so a formally empty shell has one too.", "What a shell has below the lowest energy that is counted, as in the 2s bands of N, O and F, is left out, so its count can be short.", "Energies are from the valence-band top, and states are counted down to −12 eV. A shell may have gaps between its marks, so its centre is a mean and needn't be a level. Weight in a distant band can pull a mark far out, and the centre too.", "The shares of the highest filled and the lowest empty state are means over any states that are degenerate with them. Those within 0.3 eV can differ, since a flatter band nearby can outweigh that state.", "The rest of the states lies in shells that aren't named, such as most elements' outer s, or in no orbital, as between the atoms.", "These states are calculated without spin–orbit coupling, which would split Br 4p.", "The remaining notes are on the crystal's structure and ground state.", "In a crystal of molecules, the gap in r²SCAN+rVV10 was typically 35 to 45% narrower than by G₀W₀ in our tests."], "values": {"filled_shells": {"C 2p": {"electrons_per_atom": 2.7, "centre_eV": -4.96, "lower_mark_eV": -8.9, "upper_mark_eV": -1.3}, "H 1s": {"electrons_per_atom": 0.7, "centre_eV": -5.19, "lower_mark_eV": -8.7, "upper_mark_eV": -2.6}, "O 2p": {"electrons_per_atom": 4.6, "centre_eV": -3.1, "lower_mark_eV": -6.4, "upper_mark_eV": -0.4}, "N 2p": {"electrons_per_atom": 3.2, "centre_eV": -4.86, "lower_mark_eV": -9.8, "upper_mark_eV": -0.4}, "Br 4p": {"electrons_per_atom": 5.0, "centre_eV": -2.35, "lower_mark_eV": -5.5, "upper_mark_eV": -0.9}}, "shares_within_0.3_eV_of_the_valence_band_top_percent": {"C 2p": 43, "O 2p": 34, "N 2p": 10, "Br 4p": 8, "H 1s": 3, "the rest": 2}, "shares_within_0.3_eV_of_the_conduction_band_bottom_percent": {"C 2p": 77, "O 2p": 15, "H 1s": 3, "Br 4p": 1, "the rest": 4}, "shares_of_the_highest_filled_state_percent": {"O 2p": 38, "C 2p": 31, "N 2p": 18, "Br 4p": 6, "H 1s": 4, "the rest": 2}, "shares_of_the_lowest_empty_state_percent": {"C 2p": 78, "O 2p": 14, "H 1s": 3, "Br 4p": 1, "the rest": 4}}, "structure": {"cell": {"a": 7.381, "b": 8.064, "c": 12.27, "alpha": 71.17, "beta": 87.22, "gamma": 79.39}, "sites": [["C", "2i", 0.0056, 0.2226, 0.1617], ["C", "2i", 0.0302, 0.1556, 0.2911], ["C", "2i", 0.1762, 0.7754, 0.5517], ["C", "2i", 0.208, 0.1467, 0.8293], ["C", "2i", 0.2006, 0.2486, 0.7138], ["C", "2i", 0.2446, 0.5767, 0.9732], ["C", "2i", 0.24, 0.6385, 0.7592], ["C", "2i", 0.2468, 0.6352, 0.1627], ["C", "2i", 0.2743, 0.7031, 0.0358], ["C", "2i", 0.2873, 0.742, 0.2357], ["C", "2i", 0.3032, 0.8721, -0.0113], ["C", "2i", 0.3159, 0.9757, 0.8673], ["C", "2i", 0.3089, 0.1813, 0.6367], ["C", "2i", 0.4274, 0.9136, 0.7881], ["C", "2i", 0.4246, 1.0164, 0.6727], ["H", "2i", 0.0226, 0.0133, 0.3234], ["H", "2i", 0.0658, 0.7608, 0.5013], ["H", "2i", 0.163, 0.1759, 0.315], ["H", "2i", 0.1126, 0.3784, 0.6851], ["H", "2i", 0.1266, 0.1973, 0.8916], ["H", "2i", 0.1609, 0.485, 0.0278], ["H", "2i", 0.2996, 0.6803, 0.5473], ["H", "2i", 0.2065, 0.8765, 0.207], ["H", "2i", 0.2065, 0.9107, 0.5159], ["H", "2i", 0.2566, 0.6745, 0.3249], ["H", "2i", 0.3008, 0.95, 0.0462], ["H", "2i", 0.3732, 0.4945, 0.9592], ["H", "2i", 0.4326, 0.7534, 0.229], ["H", "2i", 0.4898, 0.0331, 0.3883], ["H", "2i", 0.4826, 0.2154, 0.184], ["O", "2i", 0.1082, 0.1806, 0.0906], ["O", "2i", 0.1888, 0.4954, 0.206], ["O", "2i", 0.3879, 0.5449, 0.7555], ["N", "2i", 0.1237, 0.739, 0.6706], ["N", "2i", 0.1579, 0.6614, 0.8608], ["Br", "2i", 0.3009, 0.32, 0.4781]], "relaxed_in": "r²SCAN+rVV10", "starting_structure": "a measured one from the Crystallography Open Database"}, "ground_state": {"method": "r²SCAN+rVV10", "program": "our DFT code", "energy_above_hull_meV_per_atom": 231, "magnetic_order": "none"}, "notes_on_the_results": {"notes": ["The remaining notes are on the crystal's structure and ground state.", "Its volume ends 9% smaller than in the measured structure from which it began. The calculation leaves out thermal and zero-point expansion."]}, "run_times": {"this_property": ["Our DFT code, r²SCAN+rVV10 single point with density of states (72 atoms, 48 k-points, 320-point k-mesh for the density of states): 3.9 min on 16 vCPUs (AMD EPYC)."]}}